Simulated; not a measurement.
{"formula": "CrTa3(PO4)6", "space_group": "R3", "property": "effective masses", "method": {"name": "r²SCAN+U without spin–orbit coupling or phonons, as the bare bands' conductivity masses, averaged over each edge's carriers at 300 K", "program": "The DFT code and BoltzTraP2 26.3.1"}, "notes": ["A carrier's mass is the harmonic mean over directions.", "The distance to the next band is the least at one k-point, among the states within 0.1 eV of the edge.", "A density-of-states mass is that of one band with both spins which would hold as many carriers.", "Spin–orbit coupling on its heavy atoms can change the masses markedly.", "The moments are held in their order, which a real crystal may have lost at 300 K. Another order, even of nearly the same energy, can halve or double a heavy mass.", "Values are capped at 50 mₑ. A heavier mass is only rough, and the interpolation's noise can make it far too light.", "These masses can depend strongly on the U, and with the same U two codes differed by a quarter in one of our tests. Real carriers in such a crystal may hop as small polarons, which are left out.", "Coordinates of k are in the reciprocal axes of the conventional cell.", "The remaining notes are on the crystal's structure and ground state.", "In our tests on oxides, the gap in r²SCAN with a U missed measured ones by 0.5 eV on average, and was about as often too wide as too narrow.", "r²SCAN+U can choose the wrong magnetic order, or give one to a crystal that really has none."], "caution": "Some of these results are doubtful; see the notes after them.", "values": {"electron_mass_mₑ": 5.4, "electron_masses_by_direction_mₑ": {"in the ab plane": 5.8, "along c": 4.9}, "electron_density_of_states_mass_mₑ": 5.6, "effective_density_of_conduction_states_at_300_K_per_cm3": 3.3e+20, "conduction_bottom_at": "zone-boundary point k = (0, 0.5, 1)", "distance_to_the_next_conduction_band_of_its_spin_eV": 0.0, "distance_to_the_conduction_bottom_of_the_other_spin_eV": 0.03, "hole_mass_mₑ": "over 50", "hole_masses_by_direction_mₑ": {"in the ab plane": "over 50", "along c": "over 50"}, "hole_density_of_states_mass_mₑ": 22, "effective_density_of_valence_states_at_300_K_per_cm3": 2.7e+21, "valence_top_at": "zone-boundary point k = (0, 0.5, 1)", "distance_to_the_next_valence_band_of_its_spin_eV": 0.0, "distance_to_the_valence_top_of_the_other_spin_eV": 0.83}, "structure": {"cell": {"a": 8.597, "c": 22.245}, "sites": [["Cr", "3a", 0, 0, 0.0007], ["Ta", "3a", 0, 0, 0.2158], ["Ta", "3a", 0, 0, 0.4986], ["Ta", "3a", 0, 0, 0.7132], ["P", "9b", 0.0041, 0.2795, 0.104], ["P", "9b", 0.0078, 0.7176, 0.6073], ["O", "9b", 0.0115, 0.8194, 0.2649], ["O", "9b", 0.0155, 0.8235, 0.5504], ["O", "9b", 0.0492, 0.2107, 0.7608], ["O", "9b", 0.0576, 0.2098, 0.0511], ["O", "9b", 0.1525, 0.4749, 0.1158], ["O", "9b", 0.1608, 0.4725, 0.8289], ["O", "9b", 0.1818, 0.7223, 0.6156], ["O", "9b", 0.1749, 0.7113, 0.3272]], "relaxed_in": "r²SCAN+U (U = 1 eV on Cr)", "starting_structure": "a guess, made by putting other elements into another crystal's structure, and relaxing or resizing it with learned potentials"}, "ground_state": {"method": "r²SCAN+U", "program": "dft", "energy_above_hull_meV_per_atom": 0, "magnetic_order": "ferromagnetic", "kind_of_order_is_decided_in_this_method": false}, "notes_on_the_results": {"notes": ["Holes, whose edge lies at the zone-boundary point k = (0, 0.5, 1): 200 mₑ in the ab plane and 65 along c, with a harmonic mean of 120. Their density-of-states mass, that of one band with both spins which would hold as many carriers as all their valleys do, is 22.3 mₑ. At the edge's own wavevector, the next band of its spin lies 0.02 eV lower. Among the states within 0.1 eV of the edge, that vertical distance falls to zero. The other spin's edge lies about 0.83 eV lower.", "The remaining notes are on the crystal's structure and ground state.", "The magnetic order is undecided, since the lowest states are too close to rank with confidence. The spins lie 8.6 Å or more apart and hardly couple, so they would be paramagnetic at all but the lowest temperatures."], "on_the_method": {"known_error": "We have no test on magnets or on bands as narrow as its electrons' and holes', whose masses depend strongly on the functional and the U, and whose real carriers often hop as small polarons."}}, "run_times": {"this_property": ["r²SCAN+U single point with band energies, 5 runs (34 atoms, 98 k-points, spin-polarised): from 68 s (bands at 50 k-points) to 4.6 min (bands at 320 k-points) on 16 vCPUs (AMD EPYC), summing to 14 min.", "BoltzTraP2, band interpolation and Boltzmann transport (34 atoms, 15 bands, 222 irreducible k-points): 7 s on 4 vCPUs (Intel Xeon).", "Together these used 3.8 vCPU-hours."]}}